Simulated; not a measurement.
{"formula": "C12H14N2S6", "space_group": "P-1", "property": "effective masses", "method": {"name": "r²SCAN+rVV10 without spin–orbit coupling or phonons, as the bare bands' conductivity masses, averaged over each edge's carriers at 300 K", "program": "The DFT code and BoltzTraP2 26.3.1"}, "notes": ["A carrier's mass is the harmonic mean over directions.", "The distance to the next band is the least at one k-point, among the states within 0.1 eV of the edge.", "Values are capped at 50 mₑ. A heavier mass is only rough, and the interpolation's noise can make it far too light.", "Coordinates of k are in the reciprocal axes of the conventional cell."], "caution": "Some of these results are doubtful; see the notes after them.", "structure": {"cell": {"a": 4.263, "b": 7.075, "c": 12.701, "alpha": 90.79, "beta": 97.17, "gamma": 97.72}, "sites": [["C", "2i", 0.0272, 0.4453, 0.2827], ["C", "2i", 0.0567, 0.2538, 0.4488], ["C", "2i", 0.2447, 0.3645, 0.37], ["C", "2i", 0.2632, 0.42, 0.1146], ["C", "2i", 0.3528, 0.7134, 0.2067], ["C", "2i", 0.4568, 0.5338, 0.0465], ["H", "2i", 0.0936, 0.6585, 0.514], ["H", "2i", 0.0884, 0.4411, 0.6862], ["H", "2i", 0.0984, 0.8692, 0.5905], ["H", "2i", 0.1518, 0.6676, 0.7559], ["H", "2i", 0.217, 0.201, 0.5122], ["H", "2i", 0.3854, 0.2701, 0.3331], ["H", "2i", 0.4117, 0.4826, 0.4097], ["N", "2i", 0.2085, 0.5282, 0.2001], ["S", "2i", 0.127, 0.1911, 0.0948], ["S", "2i", 0.3399, 0.8726, 0.3005], ["S", "2i", 0.4387, 0.2334, 0.9027]], "relaxed_in": "r²SCAN+rVV10", "starting_structure": "a measured one from the Crystallography Open Database"}, "values": {"electron_mass_mₑ": 5.9, "electron_masses_by_direction_mₑ": {"at 2° from b": 2.2, "at 3° from the normal to the bc plane": 25, "at 3° from c": "over 50"}, "electron_density_of_states_mass_mₑ": 7.2, "effective_density_of_conduction_states_at_300_K_per_cm3": 4.8e+20, "conduction_bottom_at": "zone-boundary point k = (0.5, 0, −0.5)", "distance_to_the_next_conduction_band_eV": 1.55, "hole_mass_mₑ": 3.8, "hole_masses_by_direction_mₑ": {"at 14° from [110]": 1.6, "at 15° from [1−10]": 6.0, "at 4° from the normal to the ab plane": "over 50"}, "hole_density_of_states_mass_mₑ": 5.1, "effective_density_of_valence_states_at_300_K_per_cm3": 2.9e+20, "valence_top_at": "zone-boundary point k = (0, 0.5, 0)", "distance_to_the_next_valence_band_eV": 0.17}, "ground_state": {"method": "r²SCAN+rVV10", "program": "dft", "energy_above_hull_meV_per_atom": 166, "magnetic_order": "none"}, "notes_on_the_results": {"notes": ["Electrons, whose edge lies at the zone-boundary point k = (0.5, 0, −0.5): 2.24 mₑ at 2° from b, 24.7 at 3° from the normal to the bc plane and 51 at 3° from c, with a harmonic mean of 5.93. Their density-of-states mass, with all bands and valleys, is 7.19 mₑ. At the edge's own wavevector, the next band lies 2.00 eV higher. Among the states within 0.1 eV of the edge, that vertical distance falls to about 1.55 eV.", "Holes, whose edge lies at the zone-boundary point k = (0, 0.5, 0): 1.64 mₑ at 14° from [110], 5.99 at 15° from [1−10] and 60 at 4° from the normal to the ab plane, with a harmonic mean of 3.78. Their density-of-states mass, with all bands and valleys, is 5.10 mₑ. At the edge's own wavevector, the next band lies 0.24 eV lower. Among the states within 0.1 eV of the edge, that vertical distance falls to about 0.17 eV.", "The gap of these bands, 0.97 eV, is well under HSE06's with spin–orbit coupling, 1.63, so their edges may be other states than the real ones, or have other shapes.", "The remaining notes are on the crystal's structure and ground state.", "In our tests on crystals of molecules, so narrow a gap in r²SCAN+rVV10 was typically 25 to 40% narrower than HSE06's, which may itself be too narrow."], "on_the_method": {"known_error": "We have no test on crystals of molecules or on bands as narrow as its electrons' and holes', whose masses depend strongly on the functional, and whose real carriers often hop as small polarons."}}, "run_times": {"this_property": ["r²SCAN+rVV10 single point with band energies, 5 runs (34 atoms, 64 k-points): from 14 s (bands at 300 k-points) to 24 s (bands at 320 k-points) on 16 vCPUs (AMD EPYC), summing to 89 s.", "BoltzTraP2, band interpolation and Boltzmann transport (34 atoms, 4 bands, 528 irreducible k-points): 9 s on 4 vCPUs (AMD EPYC).", "Together these used 24 vCPU-minutes."]}}